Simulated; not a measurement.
{"formula": "K4ThPu3S8", "space_group": "R-3m", "property": "electric field gradients and quadrupole couplings", "method": {"name": "r²SCAN+rVV10", "program": "dft", "known_error": "In our tests on 74 crystals, none a known magnet or with a U, 83 quadrupole couplings lay typically 10% from the measured ones, but small ones can be far off, and in four salts with nearly degenerate d orbitals Fe's Mössbauer splittings were mostly 1.6 to 3 times too large."}, "notes": ["The gradients are for atoms at rest. Vzz is the tensor's principal value of largest size. A coupling is the size of eQVzz/h, for the isotope's tabulated quadrupole moment Q (Stone, IAEA, INDC(NDS)-0833, 2021). A site's number counts its element's sites in the structure's order.", "Spin–orbit coupling is left out, which can move the gradients at and beside Th and Pu. In our tests it moved some heavy elements' by next to nothing, and Bi's in Bi₂Se₃ by over half.", "We haven't compared a gradient at Th with measurement, so the known error doesn't cover it.", "The gradients are those of the magnetic state, whose order, uneven filling of the orbitals or slight distortion can give a site a gradient or an asymmetry that the structure's symmetry forbids. Where it makes a site's atoms differ, the largest is given. An NQR line leaves out the hyperfine field of that order, which would split it.", "The remaining notes are on the crystal's structure and ground state.", "A partly filled 5f shell has several states in r²SCAN, and a calculation can end in one that is up to 0.1 eV per atom above the lowest, with another gap and another ranking of the magnetic orders. In our tests, r²SCAN's volumes for metals with moments on plutonium ran from 6% too small to 10% too large.", "The ground state's moments on plutonium are the spins alone, without the orbital moments that spin–orbit coupling brings. The real moments on plutonium, and their order, may be quite different, and in many such metals they vanish.", "r²SCAN+rVV10 can give a metal moments that are too large, or that the real one lacks, and can choose the wrong order."], "caution": "Some of these results are doubtful; see the notes after them.", "values": {"sites": {"K1": {"Vzz_1e21_V_per_m2": -1.25, "asymmetry": 0.0, "Vzz_axis": "along c", "isotope": "39K", "quadrupole_coupling_size_MHz": 1.82, "highest_NQR_line_MHz": 0.908}, "K2": {"Vzz_1e21_V_per_m2": -1.48, "asymmetry": 0.25, "Vzz_axis": "along c", "isotope": "39K", "quadrupole_coupling_size_MHz": 2.15, "highest_NQR_line_MHz": 1.09}, "Th": {"Vzz_1e21_V_per_m2": 13.7, "asymmetry": 0.0, "isotope": "229Th", "quadrupole_coupling_size_MHz": 1027, "highest_NQR_line_MHz": 308}, "Pu": {"Vzz_1e21_V_per_m2": null}, "S1": {"Vzz_1e21_V_per_m2": 0.14, "asymmetry": 0.0, "isotope": "33S", "quadrupole_coupling_size_MHz": 0.239, "highest_NQR_line_MHz": 0.12}, "S2": {"Vzz_1e21_V_per_m2": 0.44, "asymmetry": 0.98, "isotope": "33S", "quadrupole_coupling_size_MHz": 0.739, "highest_NQR_line_MHz": 0.424}}}, "structure": {"cell": {"a": 8.327, "c": 21.714}, "sites": [["K", "3a", 0, 0, 0], ["K", "9e", 0.5, 0, 0], ["Th", "3b", 0, 0, 0.5], ["Pu", "9d", 0.5, 0, 0.5], ["S", "6c", 0, 0, 0.2357], ["S", "18h", 0.1639, 0.8361, 0.5694]], "relaxed_in": "r²SCAN+rVV10", "starting_structure": "a calculated one from the Alexandria database"}, "ground_state": {"method": "r²SCAN+rVV10", "program": "dft", "energy_above_hull_meV_per_atom": 9, "magnetic_order": "ferromagnetic", "kind_of_order_is_decided_in_this_method": false}, "notes_on_the_results": {"notes": ["In 10²¹ V/m², Vzz comes out as +15.7 (asymmetry 0.25) at Pu. That isn't given as a value, since the f shell may be partly filled, and this calculation can't be relied on for which of its orbitals are filled.", "At Th, S1 and S2, a coarser mesh of k-points may change the gradient by up to a quarter, or by 0.04 × 10²¹ V/m² where it is small.", "Where the asymmetry is near 1, Vzz's sign and axis say little.", "The remaining notes are on the crystal's structure and ground state.", "The magnetic order is undecided, since the lowest states are too close to rank with confidence.", "The ground state's Fermi level lies less than 0.1 eV above a gap of about 0.4 eV, with 1 electron between them for every 16 atoms. DFT can miss strong correlation in the 5f bands of plutonium, so the real states at the Fermi level may be quite different."]}, "run_times": {"this_property": ["r²SCAN+rVV10 single point with electric field gradients, 2 runs (16 atoms, spin-polarised): 84 s (6×6×6 k-mesh) and 87 s (448 k-points) on 16 vCPUs (Intel Xeon)."]}}